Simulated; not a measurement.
{"formula": "BPO4", "space_group": "P3_121", "property": "phonon spectrum", "method": {"name": "harmonic phonons by finite displacements in r²SCAN", "program": "The DFT code for the forces and phonopy 4.13 for the dynamical matrices, with our own scripts for the force constants, their interpolation and the sums", "known_error": "In our tests of r²SCAN on insulators without moments, the highest optical frequency at Γ, without any longitudinal shift, was typically 1.3% from the measured one (91 crystals) and the entropy at 298 K 1.2% (62), with nine in ten within about 6 and 4%, but one soft polar mode was 30% too low. Those tests had phonopy's usual interpolation, and not this one, which hasn't been tested against measurement. It's least sure for the softest sound waves, which it can make too stiff or too soft, and so for the displacements, above all in layers, chains or molecules."}, "notes": ["The force constants are from frozen waves at 4 distinct wavevectors, on a superlattice that is at least 8 Å across.", "The LO–TO splitting is from Born charges and ε∞ found by perturbation theory with r²SCAN.", "The optical frequencies at Γ are without the shift of the longitudinal modes.", "On a superlattice under 10 Å across the displacements may be off by 5% or more, since it has few of the long waves on which they rest.", "The sums over the modes are given whether or not the crystal survives to each temperature, and leave out anharmonicity and thermal expansion.", "An instability between the calculated wavevectors could be missed, as could a weak one to a uniform strain.", "The Debye temperature is that of a Debye spectrum with the same mean frequency, and can lie far from the usual one, which rests on the sound waves.", "The remaining notes are on the crystal's structure and ground state.", "A real form can lie above another if it is made at high pressure or temperature. DFT can also misrank two forms, as r²SCAN puts rutile above anatase, and hcp Co above bcc.", "The gap in r²SCAN is typically 20 to 30% too narrow, by our tests."], "caution": "The crystal's structure or ground state is in some doubt; see the notes after the results.", "structure": {"cell": {"a": 4.477, "c": 9.943}, "sites": [["B", "3a", 0.4661, 0, "1/3"], ["P", "3b", 0.4654, 0, "5/6"], ["O", "6c", 0.1232, 0.7183, 0.7764], ["O", "6c", 0.1358, 0.7293, 0.2812]], "relaxed_in": "r²SCAN", "starting_structure": "a measured one from the Crystallography Open Database"}, "values": {"has_imaginary_modes": false, "highest_frequency_cm-1": 1305, "optical_frequencies_at_gamma_cm-1": [94, 161, 161, 187, 187, 223, 239, 239, 247, 287, 328, 328, 338, 338, 408, 440, 476, 476, 505, 512, 512, 515, 554, 554, 563, 569, 569, 622, 683, 683, 873, 875, 875, 906, 906, 912, 913, 931, 931, 1056, 1067, 1067, 1082, 1090, 1090, 1093, 1169, 1205, 1205, 1291, 1291], "highest_longitudinal_frequency_at_gamma_cm-1": 1305, "frequencies_at_zone_boundary_cm-1": {"A": [79, 79, 111, 119, 138, 138, 171, 175, 175, 177, 277, 277, 298, 298, 353, 358, 361, 361, 466, 466, 478, 505, 505, 510, 533, 533, 562, 562, 567, 577, 681, 681, 682, 849, 896, 896, 912, 916, 916, 930, 930, 934, 1062, 1062, 1070, 1088, 1092, 1092, 1183, 1183, 1215, 1285, 1301, 1301], "M": [100, 106, 115, 169, 180, 189, 193, 233, 239, 239, 294, 314, 356, 364, 371, 388, 389, 399, 419, 431, 446, 477, 481, 493, 505, 517, 547, 550, 571, 592, 597, 620, 680, 829, 877, 879, 896, 930, 930, 940, 944, 975, 1067, 1075, 1080, 1087, 1088, 1111, 1179, 1197, 1215, 1240, 1267, 1290], "L": [120, 122, 155, 160, 164, 169, 178, 191, 259, 263, 297, 312, 345, 352, 389, 391, 393, 408, 418, 432, 433, 476, 481, 490, 507, 516, 545, 556, 567, 578, 614, 620, 680, 832, 865, 885, 898, 922, 929, 944, 950, 973, 1064, 1073, 1082, 1087, 1092, 1108, 1178, 1194, 1217, 1244, 1267, 1286]}, "dispersion_cm-1": {"(ζ, 0, 0)": {"ζ = 0": [0, 0, 0, 94, 161, 161, 187, 187, 223, 239, 240, 247, 287, 328, 329, 338, 341, 408, 440, 476, 478, 505, 512, 512, 515, 554, 563, 569, 569, 608, 622, 683, 683, 873, 875, 875, 906, 912, 913, 930, 931, 965, 1056, 1067, 1082, 1088, 1090, 1093, 1169, 1200, 1205, 1282, 1291, 1300], "ζ = 1/4*": [98, 117, 124, 136, 153, 172, 205, 214, 229, 233, 270, 281, 290, 326, 346, 357, 361, 402, 425, 462, 476, 497, 501, 512, 516, 535, 547, 561, 568, 602, 612, 647, 675, 838, 858, 890, 908, 916, 930, 941, 951, 970, 1064, 1075, 1077, 1087, 1089, 1101, 1188, 1191, 1200, 1255, 1276, 1294], "ζ = 1/2": [100, 106, 115, 169, 180, 189, 193, 233, 239, 239, 294, 314, 356, 364, 371, 388, 389, 399, 419, 431, 446, 477, 481, 493, 505, 517, 547, 550, 571, 592, 597, 620, 680, 829, 877, 879, 896, 930, 930, 940, 944, 975, 1067, 1075, 1080, 1087, 1088, 1111, 1179, 1197, 1215, 1240, 1267, 1290]}, "(ζ, ζ, 0)": {"ζ = 0": [0, 0, 0, 94, 161, 161, 187, 187, 223, 239, 240, 247, 287, 328, 329, 338, 341, 408, 440, 476, 478, 505, 512, 512, 515, 554, 563, 569, 569, 608, 622, 683, 683, 873, 875, 875, 906, 912, 913, 930, 931, 965, 1056, 1067, 1082, 1088, 1090, 1093, 1169, 1200, 1205, 1282, 1291, 1300], "ζ = 1/3*": [123, 135, 140, 140, 182, 182, 243, 243, 256, 256, 290, 327, 346, 367, 367, 380, 390, 390, 410, 447, 447, 465, 472, 472, 483, 534, 534, 567, 571, 571, 645, 645, 655, 816, 816, 898, 916, 932, 932, 959, 959, 968, 1070, 1074, 1074, 1099, 1102, 1102, 1165, 1196, 1196, 1260, 1267, 1267], "ζ = 1/2": [100, 106, 115, 169, 180, 189, 193, 233, 239, 239, 294, 314, 356, 364, 371, 388, 389, 399, 419, 431, 446, 477, 481, 493, 505, 517, 547, 550, 571, 592, 597, 620, 680, 829, 877, 879, 896, 930, 930, 940, 944, 975, 1067, 1075, 1080, 1087, 1088, 1111, 1179, 1197, 1215, 1240, 1267, 1290]}, "(0, 0, ζ)": {"ζ = 0": [0, 0, 0, 94, 161, 161, 187, 187, 224, 239, 239, 247, 287, 328, 328, 338, 338, 420, 440, 476, 476, 505, 512, 512, 517, 554, 554, 563, 569, 569, 678, 683, 683, 875, 875, 893, 906, 906, 913, 931, 931, 952, 1061, 1067, 1067, 1090, 1090, 1093, 1169, 1205, 1205, 1291, 1291, 1305], "ζ = 1/4*": [47, 55, 73, 92, 162, 163, 169, 179, 195, 200, 270, 271, 285, 320, 328, 346, 352, 397, 455, 472, 478, 502, 510, 511, 523, 543, 563, 564, 564, 574, 679, 682, 683, 856, 894, 898, 902, 910, 915, 927, 933, 946, 1061, 1065, 1069, 1089, 1091, 1092, 1173, 1194, 1212, 1287, 1296, 1304], "ζ = 1/2": [79, 79, 111, 119, 138, 138, 171, 175, 175, 177, 277, 277, 298, 298, 353, 358, 361, 361, 466, 466, 478, 505, 505, 510, 533, 533, 562, 562, 567, 577, 681, 681, 682, 849, 896, 896, 912, 916, 916, 930, 930, 934, 1062, 1062, 1070, 1088, 1092, 1092, 1183, 1183, 1215, 1285, 1301, 1301]}}, "density_of_states": {"bin_width_cm-1": 100, "percent_of_modes": [1, 12, 9, 11, 10, 12, 6, 0, 6, 11, 10, 5, 7, 0]}, "mean_frequency_cm-1": 641, "mean_frequency_by_element_cm-1": {"B": 825, "P": 672, "O": 587}, "debye_temperature_of_the_mean_frequency_K": 1230, "widest_gap_cm-1": 120, "branch_groups": [{"branches": 33, "range_cm-1": [0, 683], "kinetic_energy_percent": {"O": 77, "P": 17}}, {"branches": 9, "range_cm-1": [803, 979], "kinetic_energy_percent": {"B": 66, "O": 26}}, {"branches": 6, "range_cm-1": [1056, 1111], "kinetic_energy_percent": {"O": 65, "P": 34}}, {"branches": 3, "range_cm-1": [1165, 1217], "kinetic_energy_percent": {"O": 73, "B": 24}}, {"branches": 3, "range_cm-1": [1240, 1305], "kinetic_energy_percent": {"O": 70, "P": 25}}], "zero_point_energy_meV_per_atom": 119.2, "vibrational_free_energy_meV_per_atom": {"50 K": 119, "100 K": 119, "200 K": 115, "298 K": 106, "600 K": 54, "1000 K": -62}, "vibrational_entropy_J_per_K_mol_atoms": {"50 K": 0.4, "100 K": 1.9, "200 K": 6.2, "298 K": 10.5, "600 K": 22.2, "1000 K": 33.2}, "isochoric_heat_capacity_J_per_K_mol_atoms": {"50 K": 1.0, "100 K": 3.7, "200 K": 9.0, "298 K": 13.1, "600 K": 19.9, "1000 K": 22.8}, "isochoric_specific_heat_at_298_K_J_per_g_K": 0.741, "mean_on_site_force_constant_N_per_m": {"B": 477, "P": 1081, "O": 452}, "rms_displacement_along_one_axis_at_298_K_Å": {"B": 0.065, "P": 0.056, "O": 0.079}, "rms_displacement_along_one_axis_at_0_K_Å": {"B": 0.05, "P": 0.037, "O": 0.054}, "rms_displacement_by_axis_at_298_K_Å": {"B": {"c": 0.064, "perpendicular to c": 0.066}, "P": {"c": 0.054, "perpendicular to c": 0.056}, "O": {"c": 0.078, "perpendicular to c": 0.08}}}, "ground_state": {"method": "r²SCAN", "program": "dft", "energy_above_hull_meV_per_atom": 27, "magnetic_order": "none"}, "notes_on_the_results": {"notes": ["For the interpolation, each force constant, apart from the dipoles' part, which is summed by Ewald's method, is shared among its pair's periodic images, with weights that fall as the seventh power of their distance, and the shares are then adjusted to meet Born and Huang's conditions of rotational invariance and zero stress. That leaves the modes at the superlattice's own wavevectors as they were calculated.", "The zone's boundary is listed only where a wave doubles the cell. The softest mode there has 67% of its kinetic energy on O and 24% on P, and moves the atoms mostly perpendicular to c. O moves furthest.", "The dispersion's lines are in the reciprocal axes of the conventional cell, and run from Γ up to the wave that doubles the primitive cell. A point with * is interpolated, which is least sure for the lowest branches, and can make a real mode imaginary, or an imaginary one real. At ζ = 0 the longitudinal modes have their shift for that direction. On a superlattice under 10 Å across, a low mode with * can be off by half or more, as one was in our test of HfVGe.", "The remaining notes are on the crystal's structure and ground state.", "The crystal lies 27 meV per atom above another structure of this formula, a measured one (COD 1010299) in space group I-4."]}, "run_times": {"this_property": ["r²SCAN single point, 21 runs (18 atoms, 72 k-points): 10 to 18 s each on 4 vCPUs (AMD EPYC), summing to 5.5 min.", "r²SCAN single point, 64 runs (36 atoms, 36 k-points): 9 to 17 s each on 16 vCPUs (AMD EPYC), summing to 13 min.", "r²SCAN DFPT permittivity and Born charges with their ground state (18 atoms, 75 k-points, further k-points of its own for the field's response): 8 s on 16 vCPUs (AMD EPYC).", "phonopy, phonon spectrum and thermal properties from given force constants (18 atoms): 6 s on 4 vCPUs (AMD EPYC).", "phonopy, phonon spectrum and thermal properties from given force constants (18 atoms): 52 s on 1 vCPU (Intel Xeon).", "phonopy, phonon density of states from given force constants (18 atoms): 21 s on 1 vCPU (Intel Xeon).", "phonopy, phonon dispersion from given force constants (18 atoms): 1 s on 1 vCPU (Intel Xeon).", "Together these used 3.8 vCPU-hours."]}}